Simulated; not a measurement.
{"formula": "IrPTe", "space_group": "P2_13", "property": "Mössbauer parameters", "of": {"nucleus": "193Ir"}, "method": {"name": "r²SCAN", "program": "dft", "known_error": "These runs use's own PAW data, which differ from the ground state's."}, "notes": ["Spin–orbit coupling is left out, which can move the gradients at and beside Ir and Te. In our tests it moved some heavy elements' by next to nothing, and Bi's in Bi₂Se₃ by over half."], "caution": "The crystal's structure or ground state is in some doubt; see the notes after the results.", "structure": {"cell": {"a": 6.063}, "sites": [["Ir", "4a", 0.2702, 0.2702, 0.2702], ["P", "4a", 0.8686, 0.8686, 0.8686], ["Te", "4a", 0.6295, 0.6295, 0.6295]], "relaxed_in": "r²SCAN", "starting_structure": "a calculated one from the Alexandria database"}, "values": {"sites": {"Ir": {"isomer_shift_mm_per_s": -0.19, "quadrupole_splitting_mm_per_s": -0.93, "Vzz_1e21_V_per_m2": -6.05, "asymmetry": 0, "Vzz_axis": "along ⟨111⟩"}}}, "ground_state": {"method": "r²SCAN", "program": "dft", "energy_above_hull_meV_per_atom": 7, "magnetic_order": "none"}, "notes_on_the_results": {"notes": ["The parameters are for atoms at rest. Velocities are for the γ ray of 73 keV. The splitting has the sign of eQVzz, for the ground level's tabulated quadrupole moment Q of +751 mb (Stone, IAEA, INDC(NDS)-0833, 2021).", "By Löwdin's projections in the DFT code, Ir's d orbitals hold 8.06 electrons, and dxy + dx²−y² − (dxz + dyz)/2 − dz² is −0.16, with z along the axis of Vzz. These counts move charge from anions to cations, so they compare only between sites with like neighbours, and to about 0.03 electron. A positive imbalance makes Vzz more positive, but uneven p orbitals, which aren't counted, often outweigh it.", "The isomer shift is against Ir metal, from the density at the nucleus by a straight line that is fitted to the measured shifts of 7 sites. So few sites make the known error itself unsure, and five of them are complex ions, which we calculated in salts of our own choice.", "The remaining notes are on the crystal's structure and ground state.", "Learned potentials relaxed some other structures of this formula and put them higher, and DFT didn't calculate them, so one may still be lower.", "Without spin–orbit coupling, a narrow gap in r²SCAN of a compound of Sb, Te, Hg or Tl can be too wide as well as too narrow."]}, "run_times": {"this_property": ["r²SCAN single point with electric field gradients (12 atoms, 250 k-points): 16 s on 4 vCPUs (Intel Xeon).", "r²SCAN single point (12 atoms, 250 k-points): 20 s on 4 vCPUs (AMD EPYC).", "Together these used 2.4 vCPU-minutes."]}}